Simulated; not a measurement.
{"formula": "AgAlGeO4", "space_group": "I-4", "property": "piezoelectric response", "method": {"name": "r²SCAN, from the Berry phases and stresses of strained cells, the Born charges and the vibrations at Γ, at 0 K", "program": "dft", "known_error": "In our tests of r²SCAN on three crystals like wurtzite, d₃₃ was 2 to 20% from the measured one, and a soft crystal's coefficients, or those whose electrons' and atoms' parts largely cancel, can be much further off."}, "notes": ["The coefficients are the independent ones of one domain, in Voigt's notation, with x along a and y in the plane of a and b. e is for a held strain, and d for a free crystal. Both change sign in the inverted crystal.", "The remaining notes are on the crystal's structure and ground state.", "r²SCAN puts Cu's and Ag's filled d levels too high, so such a compound's gap is typically 0.8 to 1.5 eV too narrow, and can close."], "values": {"largest_longitudinal_e_C_per_m2": 0.35, "largest_longitudinal_d_pC_per_N": 5.7, "largest_shear_d_pC_per_N": 13.5, "size_of_hydrostatic_d_pC_per_N": 0.0, "largest_longitudinal_g_mV_m_per_N": 92.9, "largest_thickness_coupling_k2_percent": 1.7, "largest_shear_thickness_coupling_k2_percent": 5.5, "largest_clamped_film_e31f_C_per_m2": 0.43, "largest_harvesting_figure_GPa": 3.0, "e_C_per_m2": {"e14": -0.21, "e15": -0.14, "e31": -0.35, "e36": -0.24}, "d_pC_per_N": {"d14": -6.9, "d15": -4.9, "d31": -5.8, "d36": -7.1}, "elastic_constants_GPa": {"C11": 115, "C12": 56.8, "C13": 67.0, "C33": 94.8, "C44": 29.7, "C66": 30.3, "C16": 2.1}}, "structure": {"cell": {"a": 5.059, "c": 7.82}, "sites": [["Ag", "2a", 0, 0, 0], ["Al", "2b", 0, 0, 0.5], ["Ge", "2c", 0, 0.5, 0.25], ["O", "8g", 0.1417, 0.2533, 0.3764]], "relaxed_in": "r²SCAN", "starting_structure": "a calculated one from the Alexandria database"}, "ground_state": {"method": "r²SCAN", "program": "dft", "energy_above_hull_meV_per_atom": 63, "magnetic_order": "none"}, "notes_on_the_results": {"notes": ["The longitudinal e is largest in size along (x, y, z) = (−0.31, 0.75, 0.58), at +0.35 C/m². Of that, −0.33 comes from the electrons with the atoms held, and +0.68 from the atoms' shifts.", "A plate's most nearly longitudinal thickness vibration has a coupling k² of up to 1.7%, with the plate's normal along (x, y, z) = (−0.31, 0.76, 0.57). Along it, the static permittivity with the cell held is 6.6, and the stiffness against stretching is 119 GPa. A shear thickness vibration's k² is up to 5.5%, with the normal along (x, y, z) = (0.30, 0.66, 0.69). Its motion is along (x, y, z) = (0.91, −0.41, −0.01), with an e of 0.33 C/m² in size and a stiffness at zero field of 30.8 GPa. The static permittivity along that normal is 6.9.", "In a film that its substrate holds in the plane, the transverse coefficient e₃₁,f, which is the charge on its faces for a stretch in the plane, is up to 0.43 C/m² in size, with the film's normal along (x, y, z) = (−0.28, 0.73, 0.62). With that normal, e₃₁,f is −0.43 C/m² for a stretch along (x, y, z) = (0.95, 0.13, 0.29), against −0.26 for one across that. Of the −0.43, +0.35 comes from the electrons with the atoms held, and −0.78 from the atoms' shifts. The harvesting figure e₃₁,f²/ε is up to 3.0 GPa, with the normal along (x, y, z) = (−0.28, 0.76, 0.59), where the film's relative permittivity is 6.8.", "In size, the largest longitudinal d is 5.7 pC/N, along (x, y, z) = (−0.31, 0.76, 0.58). The largest voltage coefficient g of a plate with electrodes on its faces, which is d over the free crystal's permittivity, both along its normal, is 92.9 mV m/N, along (x, y, z) = (−0.32, 0.78, 0.54). The largest shear coefficient of any cut is 13.5 pC/N in size, with the field along c, and the shear in the plane normal to the field. The crystal isn't polar, so an equal pressure on all sides gives no polarisation."]}, "run_times": {"this_property": ["r²SCAN DFPT Γ-point phonons, permittivity and Born charges with their ground state (7 atoms, 144 k-points, further k-points of its own for the field's response): 38 s on 16 vCPUs (Intel Xeon).", "r²SCAN single point with Berry-phase polarisation, 5 runs (7 atoms, 5×5×5 k-mesh): 10 to 17 s each on 4 vCPUs (Intel Xeon), summing to 66 s.", "Together these used 15 vCPU-minutes."]}}